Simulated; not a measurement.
{"formula": "Ba3CaTi2O8", "space_group": "P-3m1", "property": "effective masses", "method": {"name": "r²SCAN without spin–orbit coupling or phonons, as the bare bands' conductivity masses, averaged over each edge's carriers at 300 K", "program": "The DFT code and BoltzTraP2 26.3.1", "known_error": "We have no test on bands as narrow as its holes', whose masses depend strongly on the functional, and whose real carriers often hop as small polarons, while in our tests the electrons' masses of 12 semiconductors were 8% off HSE06's."}, "notes": ["A carrier's mass is the harmonic mean over directions.", "The distance to the next band is the least at one k-point, among the states within 0.1 eV of the edge.", "The remaining notes are on the crystal's structure and ground state.", "In a wide-gap oxide of Ti, V, Nb, Ta, Mo or W, the gap in r²SCAN is typically 0 to 15% below the measured edge of absorption, by our tests."], "structure": {"cell": {"a": 5.973, "c": 7.56}, "sites": [["Ba", "1a", 0, 0, 0], ["Ba", "2d", "1/3", "2/3", 0.3462], ["Ca", "1b", 0, 0, 0.5], ["Ti", "2d", "1/3", "2/3", 0.79], ["O", "2d", "1/3", "2/3", 0.0252], ["O", "6i", 0.1717, 0.8283, 0.6937]], "relaxed_in": "r²SCAN", "starting_structure": "a calculated one from the Alexandria database"}, "values": {"electron_mass_mₑ": 1.6, "electron_masses_by_direction_mₑ": {"in the ab plane": 1.8, "along c": 1.2}, "electron_density_of_states_mass_mₑ": 2.0, "effective_density_of_conduction_states_at_300_K_per_cm3": 7.2e+19, "conduction_bottom_at": "Γ", "distance_to_the_next_conduction_band_eV": 0.0, "hole_mass_mₑ": 4.4, "hole_masses_by_direction_mₑ": {"in the ab plane": 4.1, "along c": 4.9}, "hole_density_of_states_mass_mₑ": 14, "effective_density_of_valence_states_at_300_K_per_cm3": 1.3e+21, "valence_top_at": "M", "distance_to_the_next_valence_band_eV": 0.0}, "ground_state": {"method": "r²SCAN", "program": "dft", "energy_above_hull_meV_per_atom": 9, "magnetic_order": "none"}, "run_times": {"this_property": ["r²SCAN single point with band energies, 3 runs (14 atoms, 36 k-points): from 6 s (bands at 1 k-point) to 28 s (bands at 38 k-points) on 4 vCPUs, summing to 54 s.", "r²SCAN single point with band energies, 4 runs (14 atoms, 36 k-points): from 13 s (bands at 229 k-points) to 26 s (bands at 320 k-points) on 16 vCPUs (AMD EPYC), summing to 71 s.", "BoltzTraP2, band interpolation and Boltzmann transport (14 atoms, 9 bands, 516 irreducible k-points): 20 s on 4 vCPUs (AMD EPYC).", "Together these used 24 vCPU-minutes."]}}